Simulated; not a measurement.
{"formula": "CsAgFe2I8", "space_group": "P-3", "property": "altermagnetism and spin splitting", "method": {"name": "r²SCAN+U+rVV10 (U = 2.5 eV on Fe)", "program": "dft", "known_error": "Its classing of a given order agreed with a second analysis for all 137 antiferromagnets in our tests, so it is as sure as the calculated order and structure."}, "notes": ["The values leave out spin–orbit coupling.", "The remaining notes are on the crystal's structure and ground state.", "In our tests on five chlorides and bromides, the gap in r²SCAN with a U was up to 1.5 eV too narrow.", "With spin–orbit coupling a gap in r²SCAN+U+rVV10 is usually too narrow, so it needn't be nearer the real one than the gap without.", "r²SCAN+U+rVV10 can choose the wrong magnetic order, or give one to a crystal that really has none."], "caution": "The crystal's structure or ground state is in some doubt; see the notes after the results.", "structure": {"cell": {"a": 7.237, "c": 10.283}, "sites": [["Cs", "1a", 0, 0, 0], ["Ag", "1b", 0, 0, 0.5], ["Fe", "2d", "1/3", "2/3", 0.2524], ["I", "2d", "1/3", "2/3", 0.004], ["I", "6g", -0.0064, 0.3308, 0.3277]], "relaxed_in": "r²SCAN+U+rVV10 (U = 2.5 eV on Fe)", "starting_structure": "a calculated one from the Alexandria database"}, "values": {"is_altermagnet": false, "largest_spin_moment_within_a_sphere_μB": 3.8}, "ground_state": {"method": "r²SCAN+U+rVV10", "program": "dft", "energy_above_hull_meV_per_atom": 38, "magnetic_order": "antiferromagnetic"}, "notes_on_the_results": {"notes": ["In the calculated order, spins are opposed in 2/3 of the Fe–Fe pairs at 6.59 Å and in 2/3 at 6.66 Å. The real crystal's pattern can be another.", "It isn't an altermagnet, since a translation takes one spin's atoms to the other's, which makes the two spins' bands the same at every k-point. None of the orders that were searched is one.", "The remaining notes are on the crystal's structure and ground state.", "In its magnetic order, a distortion shifts atoms by up to 0.01 Å, which is averaged out in the structure that is given.", "The ground state's band edges weren't searched for again with spin–orbit coupling, so its gap with that may be too wide."]}}